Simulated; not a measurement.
{"formula": "Cs2RbCd2F7", "space_group": "I4/mmm", "property": "relaxed structure and formation energy", "method": {"name": "r²SCAN", "program": "dft", "known_error": "On oxides and halides in our tests, it missed measured formation enthalpies by 0.07 eV per atom and volumes by 1% on average. Its competing phases and elements may have used any of our builds. Put on one zero, their energies agreed within 0.13 meV per atom in nine of ten, but about one magnetic run in fifty ended in another state."}, "notes": ["A learned potential took the relaxation's first steps, and DFT finished it. No distortion of lower symmetry was looked for, except any that an order of spins or orbitals brings, so the crystal may be unstable against one.", "The hull is built from a list of measured and predicted phases of these elements, in the same method. Most of those were relaxed by a learned potential and then loosely by DFT, which in a few left the potential's cell as it was.", "A label such as F1 counts that element's sites, in the structure's order.", "The formation energy is relative to bcc Cs, bcc Rb, hcp Cd and F₂ molecules.", "Our list of phases has no other structure of this formula, so none was compared.", "The gap of a halide in r²SCAN is typically 25 to 35% too narrow, by our tests."], "structure": {"cell": {"a": 4.453, "c": 23.478}, "sites": [["Cs", "4e", 0, 0, 0.1845], ["Rb", "2a", 0, 0, 0], ["Cd", "4e", 0, 0, 0.406], ["F", "2b", 0, 0, 0.5], ["F", "4e", 0, 0, 0.3117], ["F", "8g", 0, 0.5, 0.0913]], "relaxed_in": "r²SCAN", "before_relaxation": {"source": "a calculated one from the Alexandria database", "space_group": "I4/mmm", "cell": {"a": 4.542, "c": 23.814}, "sites": [["Cs", "4e", 0, 0, 0.1846], ["Rb", "2a", 0, 0, 0], ["Cd", "4e", 0, 0, 0.4055], ["F", "2b", 0, 0, 0.5], ["F", "4e", 0, 0, 0.3111], ["F", "8g", 0, 0.5, 0.0921]]}}, "values": {"formation_energy_eV_per_atom": -2.754, "energy_above_hull_meV_per_atom": 1, "cohesive_energy_eV_per_atom": 3.62, "band_gap_eV": 4.46, "gap_is_direct": false, "least_direct_gap_eV": 5.48, "density_g_per_cm3": 5.06, "volume_Å3_per_atom": 19.4, "magnetic_order": "none", "dimensions_of_bonding": 3, "is_polar": false, "nearest_neighbours_Å": {"Cd–F": 2.21, "Cs–F": 2.99, "Rb–F": 3.09}, "neighbours": {"Cs": "9 F (1 at 2.99, 4 at 3.12 and 4 at 3.15 Å)", "Rb": "12 F (8 at 3.09 and 4 at 3.15 Å) [RbF₁₂ cuboctahedron]", "Cd": "6 F (2 at 2.21 and 4 at 2.23 Å) [CdF₆ octahedron]", "F1": "2 Cd at 2.21 Å (180° apart) and 4 Rb at 3.15 Å", "F2": "1 Cd at 2.21 Å and 5 Cs (1 at 2.99 and 4 at 3.15 Å)", "F3": "2 Cd at 2.23 Å (177° apart), 2 Rb at 3.09 Å and 2 Cs at 3.12 Å"}, "shortest_distances_of_other_pairs_Å": {"Cs–Cd": 3.8, "Rb–Cd": 3.85}, "lowest_mixture_of_other_formulas": [{"formula": "Cs3Cd2F7", "space_group": "I4/mmm", "share_of_atoms": 0.667, "formation_energy_eV_per_atom": -2.761, "structure_is_from": "OQMD"}, {"formula": "Rb3Cd2F7", "space_group": "I4/mmm", "share_of_atoms": 0.333, "formation_energy_eV_per_atom": -2.743, "structure_is_from": "OQMD"}], "energy_above_that_mixture_meV_per_atom": 1}, "notes_on_the_results": {"notes": ["Through its 6 F, Cd shares corners with 5 Cd (Cd–F–Cd 177 to 180°). That count leaves out Cs and Rb.", "No moments survive from a start with parallel spins.", "The band gap is indirect, from the zone-boundary point k = (0.5, 0.5, 0) to Γ. The least direct gap lies at Γ. Here k is in the reciprocal axes of the conventional cell."]}, "run_times": {"relaxation_and_ground_state": ["The learned potential PET-MAD, first guess at the structure, which DFT may not use (12 atoms): 13 s on 4 vCPUs (AMD EPYC).", "r²SCAN single point, 2 runs (12 atoms): 17 s (49 k-points, spin-polarised) and 18 s (243 k-points) on 4 vCPUs (Intel Xeon).", "r²SCAN relaxation (12 atoms, 49 k-points, 4 steps): 15 s on 4 vCPUs (Intel Xeon).", "r²SCAN single point with band energies, 4 runs (12 atoms, 49 k-points): from 10 s (bands at 5 k-points) to 22 s (bands at 37 k-points) on 4 vCPUs (Intel Xeon), summing to 69 s.", "Together these used 8.8 vCPU-minutes."]}}